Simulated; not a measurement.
{"formula": "HfZrS", "space_group": "C2/m", "property": "Bader charges", "method": {"name": "r²SCAN, with Bader's analysis of the density", "program": "our DFT code", "known_error": "In our tests on over 100 crystals, our DFT code's and VASP's mean charges of an element differed by 0.01 e in the median, and by about 0.3 e at most, in perchlorates, where our DFT code's match a calculation with all the electrons."}, "notes": ["A Bader charge is not an oxidation state: in a salt it's usually smaller, and in an alloy it also counts how the atoms share the space.", "Our own script averages the atoms' charges, and gives any maximum of the density on a bond between two like atoms of a non-metal or metalloid to those atoms.", "Electrons between the atoms, as in an electride, count as an atom's unless the density has a maximum there.", "The values leave out spin–orbit coupling."], "structure": {"cell": {"a": 12.856, "b": 3.476, "c": 6.02, "beta": 117.93}, "sites": [["Hf", "4i", 0.1048, 0, 0.4386], ["Zr", "4i", 0.3934, 0, 0.0601], ["S", "4i", 0.2511, 0, 0.2558]], "relaxed_in": "r²SCAN", "starting_structure": "a calculated one from the Alexandria database"}, "values": {"mean_charges_e": {"Hf": 0.65, "Zr": 0.88, "S": -1.53}, "mean_basin_volumes_Å3": {"Hf": 20.4, "Zr": 18.7, "S": 20.4}}, "ground_state": {"method": "r²SCAN", "program": "our DFT code", "energy_above_hull_meV_per_atom": 48, "magnetic_order": "none"}, "run_times": {"this_property": ["Our DFT code, r²SCAN single point with Bader charges (6 atoms, 768 k-points): 33 s on 4 vCPUs (AMD EPYC)."]}}